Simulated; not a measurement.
{"formula": "Ni2IrZn", "space_group": "Cmmm", "property": "Bader charges", "method": {"name": "r²SCAN, with Bader's analysis of the density", "program": "our DFT code", "known_error": "In our tests on over 100 crystals, our DFT code's and VASP's mean charges of an element differed by 0.01 e in the median, and by about 0.3 e at most, in perchlorates, where our DFT code's match a calculation with all the electrons."}, "notes": ["A Bader charge is not an oxidation state: in a salt it's usually smaller, and in an alloy it also counts how the atoms share the space.", "Our own script averages the atoms' charges, and gives any maximum of the density on a bond between two like atoms of a non-metal or metalloid to those atoms.", "Electrons between the atoms, as in an electride, count as an atom's unless the density has a maximum there.", "The values leave out spin–orbit coupling."], "caution": "The crystal's structure or ground state is in some doubt; see the notes after the results.", "structure": {"cell": {"a": 5.166, "b": 7.145, "c": 2.617}, "sites": [["Ni", "4e", 0.25, 0.25, 0], ["Ir", "2c", 0.5, 0, 0.5], ["Zn", "2d", 0, 0, 0.5]], "relaxed_in": "r²SCAN", "starting_structure": "a calculated one from the Alexandria database"}, "values": {"mean_charges_e": {"Ni": 0.07, "Ir": -0.56, "Zn": 0.42}, "mean_basin_volumes_Å3": {"Ni": 10.7, "Ir": 16.3, "Zn": 10.6}}, "ground_state": {"method": "r²SCAN", "program": "our DFT code", "energy_above_hull_meV_per_atom": 9, "magnetic_order": "antiferromagnetic", "kind_of_order_is_decided_in_this_method": false}, "notes_on_the_results": {"notes": ["The remaining notes are on the crystal's structure and ground state.", "The magnetic order is undecided, since the lowest states are too close to rank with confidence. DFT often gives a metal weak moments that the real one lacks, so this one's may not be real."]}, "run_times": {"this_property": ["Our DFT code, r²SCAN single point with Bader charges (8 atoms, 2,366 k-points, spin-polarised): 51 s on 16 vCPUs (AMD EPYC)."]}}